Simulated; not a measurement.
{"formula": "Co3Sn2", "space_group": "R-3m", "property": "relaxed structure and formation energy", "method": {"name": "r²SCAN", "program": "dft", "known_error": "On magnetic metals in our tests, it missed measured formation enthalpies by 0.08 eV per atom and volumes by 2% on average. Its competing phases and elements may have used any of our builds. Put on one zero, their energies agreed within 0.13 meV per atom in nine of ten, but about one magnetic run in fifty ended in another state."}, "notes": ["A learned potential took the relaxation's first steps, and DFT finished it. No distortion of lower symmetry was looked for, except any that an order of spins or orbitals brings, so the crystal may be unstable against one.", "The values with spin–orbit coupling rest on a further run, with no atom moved and the spins started along c. All the others leave it out.", "The hull is built from a list of measured and predicted phases of these elements, in the same method. Most of those were relaxed by a learned potential and then loosely by DFT, which in a few left the potential's cell as it was.", "In our tests the cohesive energies of 22 transition metals missed by 0.4 eV per atom on average, and a compound carries its elements' errors in proportion.", "The states at the Fermi level are averaged over about 0.1 eV.", "A label such as Sn1 counts that element's sites, in the structure's order.", "The formation energy is relative to ferromagnetic fcc Co (lower in r²SCAN than its usual form) and grey Sn.", "r²SCAN puts the magnetic metals Cr, Fe and Co too low in energy beside many of their compounds, so one that has been made can seem unstable, most of all where that element is among its competing phases. In our tests, the formation energies of CoSb, Co₂P, Zr₂Co, HfCo₂, FeGe, FeSi and Cr₃Si lay about 0.1 to 0.2 eV per atom above measured ones, but those of Pt's alloys with Cr or Fe (CrPt₃, FePt, FePt₃ and Fe₃Pt) lay about as far below. r²SCAN puts grey tin, the reference for Sn, about 0.1 eV per atom too far below white tin, the metal (against the real difference in Mehl et al., arXiv:2010.07168). So a metal's formation energy can be about 0.1 eV too high for each Sn atom, as our fit to measured intermetallics also finds, with a wide scatter. That changes its energy above the hull only where elemental Sn is a competing phase.", "r²SCAN can give a metal moments that are too large, or that the real one lacks, and can choose the wrong order."], "caution": "Some of these results are doubtful; see the notes after them.", "values": {"formation_energy_eV_per_atom": 0.111, "energy_above_hull_meV_per_atom": 111, "cohesive_energy_eV_per_atom": 4.03, "band_gap_eV": 0.0, "states_at_fermi_level_per_eV_per_atom": 0.45, "unenhanced_sommerfeld_coefficient_mJ_per_K2_per_mol_of_atoms": 1.07, "density_g_per_cm3": 8.73, "volume_Å3_per_atom": 15.76, "magnetic_order": "ferromagnetic", "kind_of_order_is_decided_in_this_method": false, "net_moment_μB_per_formula_unit": 4.61, "formation_energy_with_spin_orbit_eV_per_atom": 0.112, "band_gap_with_spin_orbit_eV": 0.0, "states_at_fermi_level_with_spin_orbit_per_eV_per_atom": 0.46, "dimensions_of_bonding": 3, "is_polar": false, "nearest_neighbours_Å": {"Co–Co": 2.57, "Co–Sn": 2.65}, "neighbours": {"Co": "6 Co (2 at 2.57, 2 at 2.59 and 2 at 2.72 Å) and 5 Sn at 2.65 to 2.73 Å", "Sn1": "9 Co (6 at 2.66 and 3 at 2.73 Å)", "Sn2": "6 Co (3 at 2.65 and 3 at 2.69 Å) and 3 Sn at 3.06 Å"}, "lowest_mixture_of_other_formulas": [{"formula": "Co", "share_of_atoms": 0.6}, {"formula": "Sn", "share_of_atoms": 0.4}], "energy_above_that_mixture_meV_per_atom": 111}, "measured": ["Measured on Co3Sn2 (NiAs type, P63/mmc): formation enthalpy -56.4 kJ/mol (298 K)."], "structure": {"cell": {"a": 5.304, "c": 19.404}, "sites": [["Co", "18h", 0.1627, 0.8373, 0.4462], ["Sn", "6c", 0, 0, 0.1055], ["Sn", "6c", 0, 0, 0.3331]], "relaxed_in": "r²SCAN", "before_relaxation": {"source": "a guess, made by putting other elements into another crystal's structure, and relaxing or resizing it with learned potentials", "space_group": "R-3m", "cell": {"a": 5.272, "c": 19.163}, "sites": [["Co", "18h", 0.1573, 0.8427, 0.444], ["Sn", "6c", 0, 0, 0.1129], ["Sn", "6c", 0, 0, 0.3298]]}}, "notes_on_the_results": {"notes": ["Another structure of this formula, one from the Materials Project in space group Pnma, lies 14 meV per atom below the crystal. That structure has a formation energy of 0.096 eV per atom and 15.3 Å³ per atom, and is listed with 20 atoms in its primitive cell. On its own mesh of k-points, that structure's gap is zero in r²SCAN. The Materials Project or the COD lists a sample in that space group.", "The magnetic order is undecided, since the lowest states are too close to rank with confidence."]}, "run_times": {"relaxation_and_ground_state": ["The learned potential PET-OMat, first guess at the structure, which DFT may not use (10 atoms): 8 s on 4 vCPUs (Intel Xeon).", "r²SCAN single point, 7 runs: from 9 s (10 atoms, 320 k-points, light settings) to 63 s (10 atoms, 320 k-points, spin-polarised, light settings) on 4 vCPUs (AMD EPYC), summing to 3.4 min.", "r²SCAN single point, 12 runs (spin-polarised): from 11 s (10 atoms, 320 k-points, light settings) to 67 s (20 atoms, 392 k-points) on 16 vCPUs (AMD EPYC), summing to 5.2 min.", "r²SCAN relaxation, 7 runs (spin-polarised): from 18 s (10 atoms, 675 k-points, 4 steps) to 62 s (20 atoms, 120 k-points, 6 steps) on 16 vCPUs (AMD EPYC), summing to 4.0 min.", "r²SCAN single point with band energies (10 atoms, 784 k-points, bands at 165 k-points, spin-polarised): 32 s on 16 vCPUs (AMD EPYC).", "r²SCAN single point with density of states (10 atoms, 196 k-points, 1,568-point k-mesh for the density of states, spin-polarised): 20 s on 16 vCPUs (AMD EPYC).", "r²SCAN+SOC single point with density of states (10 atoms, 196 k-points, 1,568-point k-mesh for the density of states): 50 s on 16 vCPUs (AMD EPYC).", "Together these used 3.2 vCPU-hours."]}}